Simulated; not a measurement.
{"formula": "Ti0.25Mg0.75B2", "space_group": "P6/mmm", "property": "random alloy", "of": {"alloy": "Ti1-xMgxB2", "x": 0.75}, "method": {"name": "r²SCAN on a special quasirandom cell of 60 atoms, at 0 K and without the entropy of mixing", "program": "The DFT code, and icet 4.0 for the arrangement", "known_error": "We have no test on such alloys, and in our tests on eight alloys of two metals, the mixing energy missed the measured or fitted one by 17 meV per atom on average, and by 48 in Cu–Au."}, "notes": ["Neither end member was found to have moments, and the cell was calculated without spin.", "The distances are means over each shared site's 12 nearest atoms.", "The formation energy is relative to hcp Mg, ω-Ti (lower in r²SCAN than its usual form) and α-rhombohedral B."], "values": {"mixing_energy_meV_per_atom": 38.5, "interaction_parameter_eV_per_shared_site": 0.616, "formation_energy_eV_per_atom": -0.377, "density_g_per_cm3": 3.1, "volume_Å3_per_atom": 9.24, "volume_above_vegards_law_percent": -0.4, "mean_nearest_neighbour_distances_Å": {"Ti–B": 2.43, "Mg–B": 2.47}}, "structure": {"cell": {"a": 3.057, "c": 3.425}, "sites": [[{"Ti": 0.25, "Mg": 0.75}, "1a", 0, 0, 0], ["B", "2d", "1/3", "2/3", 0.5]], "relaxed_in": "r²SCAN", "starting_structure": "one between the relaxed TiB2 and MgB2, both begun in the structure of TiB2, which is a measured one from the Crystallography Open Database"}, "ground_state": {"method": "r²SCAN", "program": "dft", "energy_above_hull_meV_per_atom": 39}, "notes_on_the_results": {"notes": ["The mixing energy takes the end members on the cell's own k-points, and would be 38.5 meV per atom with them on their usual meshes. In our tests on small cells of metals, the k-points left errors of up to 4 meV per atom in the mixing energy.", "The structure is the supercell's average, in TiB2's symmetry, and the atoms lie up to 0.12 Å from its sites. A learned potential took the relaxation's first steps, and DFT finished it."]}, "run_times": {"this_property": ["r²SCAN single point, 5 runs (3 atoms): from 3 s (448 k-points, spin-polarised) to 16 s (3,600 k-points) on 4 vCPUs, summing to 30 s.", "r²SCAN relaxation, 2 runs (3 atoms): 4 s (12×12×12 k-mesh, 6 steps) and 20 s (10,164 k-points, 7 steps) on 4 vCPUs.", "r²SCAN single point with band energies (3 atoms, 2,028 k-points, bands at 580 k-points): 4 s on 4 vCPUs (Intel Xeon 6975P-C).", "The learned potential PET-MAD, first guess at the structure, which DFT may not use (3 atoms): 11 s on 4 vCPUs (AMD EPYC).", "r²SCAN single point, 5 runs (3 atoms): from 3 s (1,440 k-points, light settings) to 21 s (3,600 k-points) on 4 vCPUs (Intel Xeon), summing to 36 s.", "r²SCAN single point (60 atoms, 180 k-points): 1.8 min on 16 vCPUs (Intel Xeon).", "r²SCAN relaxation, 3 runs (3 atoms): from 5 s (648 k-points, 4 steps) to 8 s (1,584 k-points, 6 steps) on 4 vCPUs (Intel Xeon), summing to 20 s.", "r²SCAN relaxation, 2 runs: 10 s (3 atoms, 9,196 k-points, 7 steps) and 2.7 min (60 atoms, 80 k-points, 5 steps) on 16 vCPUs (Intel Xeon).", "r²SCAN single point with band energies (3 atoms, 1,859 k-points, bands at 500 k-points): 7 s on 4 vCPUs (Intel Xeon).", "The learned potential PET-MAD, relaxations of the shaken end members, with the choice of their supercell (60 atoms): 37 s on 4 vCPUs (AMD EPYC).", "icet and the learned potential PET-MAD, search for a special quasirandom structure, and its relaxation to start DFT from (60 atoms): 30 s on 4 vCPUs (AMD EPYC).", "Together these used 89 vCPU-minutes.", "Its runs, timed or not, include those on its pure end members."]}}